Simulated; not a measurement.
{"formula": "Tl2CdZnBr6", "space_group": "P1", "property": "orbital make-up of the electronic states", "method": {"name": "r²SCAN+rVV10, with Löwdin's projections of the states", "program": "our DFT code", "known_error": "In our tests on 61 crystals, our DFT code and VASP agreed within 0.05 eV on a centre and 1 point on a share nine times in ten, but another choice of orbitals often changes a share by 10 to 60% of itself, and typically moves a centre by 0.1 eV, or by 0.3 for an early metal's d and 0.7 for a metal's p."}, "notes": ["Our DFT code projects the states on free atoms' orbitals, made orthogonal by Löwdin's method, and our own script averages over energy, so counts and shares are approximate.", "A shell's centre is the mean energy of the middle 80% of its filled states, over all its element's atoms, and its marks are the means around their 10% and 90% points. Its count includes its share of the bonds, so a formally empty shell has one too.", "In our tests against measurement (in arXiv:1505.05245 and arXiv:2007.11150), r²SCAN put the d states of Zn and Cd 1.6 to 3.2 eV too high.", "Energies are from the valence-band top, and states are counted down to −17 eV. A shell may have gaps between its marks, so its centre is a mean and needn't be a level. Weight in a distant band can pull a mark far out, and the centre too.", "The shares of the highest filled and the lowest empty state are means over any states that are degenerate with them. Those within 0.3 eV can differ, since a flatter band nearby can outweigh that state.", "These states are calculated without spin–orbit coupling, which would split Br 4p and Tl 6p.", "The remaining notes are on the crystal's structure and ground state.", "Without spin–orbit coupling, the gap in r²SCAN+rVV10 of a halide of Tl or Pb is typically about 10% too narrow."], "caution": "Some of these results are doubtful; see the notes after them.", "structure": {"cell": {"a": 6.703, "b": 7.342, "c": 7.575, "alpha": 66.38, "beta": 83.62, "gamma": 68.38}, "sites": [["Tl", "1a", 0, 0, 0], ["Tl", "1a", 0.6442, -0.1163, 0.6369], ["Cd", "1a", 0.7435, 0.497, 0.2941], ["Zn", "1a", 0.2176, 0.5962, 0.6491], ["Br", "1a", 0.145, 0.9679, 0.5505], ["Br", "1a", 0.056, 0.4544, 0.9406], ["Br", "1a", 0.0946, 0.5451, 0.3843], ["Br", "1a", 0.5207, 0.883, 0.0681], ["Br", "1a", 0.604, 0.4092, 0.6638], ["Br", "1a", 0.628, 0.2435, 0.2145]], "relaxed_in": "r²SCAN+rVV10", "starting_structure": "a calculated one from the Alexandria database"}, "values": {"filled_shells": {"Tl 6s": {"electrons_per_atom": 2.0, "centre_eV": -3.33, "lower_mark_eV": -4.6, "upper_mark_eV": -0.2}, "Tl 6p": {"electrons_per_atom": 0.8, "centre_eV": null, "lower_mark_eV": null, "upper_mark_eV": -1.0}, "Cd 4d": {"electrons_per_atom": 10.0, "centre_eV": -7.5, "lower_mark_eV": -7.6, "upper_mark_eV": -7.3}, "Zn 3d": {"electrons_per_atom": 10.0, "centre_eV": -5.95, "lower_mark_eV": -6.0, "upper_mark_eV": -5.3}, "Br 4p": {"electrons_per_atom": 5.5, "centre_eV": -1.66, "lower_mark_eV": -3.8, "upper_mark_eV": -0.5}}, "shares_within_0.3_eV_of_the_valence_band_top_percent": {"Br 4p": 78, "Tl 6s": 19, "Tl 6p": 1, "the rest": 1}, "shares_within_0.3_eV_of_the_conduction_band_bottom_percent": {"Br 4p": 24, "Tl 6p": 7, "Tl 6s": 1, "the rest": 68}, "shares_of_the_highest_filled_state_percent": {"Br 4p": 80, "Tl 6s": 18, "the rest": 1}, "shares_of_the_lowest_empty_state_percent": {"Br 4p": 24, "Tl 6p": 3, "Tl 6s": 2, "the rest": 71}}, "ground_state": {"method": "r²SCAN+rVV10", "program": "our DFT code", "energy_above_hull_meV_per_atom": 58, "magnetic_order": "none"}, "notes_on_the_results": {"notes": ["Part of Tl 6p lies far down, among the s bands, which pull its lower mark down to −14.1 eV, and can pull its centre too, which comes out at −4.09 eV, so neither is given as a value.", "The rest of the states lies in shells that aren't named, such as most elements' outer s, or in no orbital, as between the atoms. At the conduction-band bottom it is so large that the named shells are a poor description. Most metals' empty p shells aren't projected on, so their neighbours' counts and shares take in part of that weight.", "The remaining notes are on the crystal's structure and ground state.", "The crystal's relaxation moved far from the starting structure."]}, "run_times": {"this_property": ["Our DFT code, r²SCAN+rVV10 single point with density of states (10 atoms, 4×4×4 k-mesh, 648-point k-mesh for the density of states): 39 s on 16 vCPUs (AMD EPYC)."]}}